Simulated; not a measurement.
{"formula": "Y3CmZr4O14", "space_group": "R-3m", "property": "refractive index and optical absorption", "method": {"name": "r²SCAN by independent particles, moved to HSE06's gap, without excitons, local fields, phonons or spin–orbit coupling", "program": "dft", "known_error": "We have no test on magnets, and in our tests on 54 other crystals with direct gaps over 1.2 eV, it missed the refractive index measured below the gap by 3% on average."}, "notes": ["In a magnet one shift for all transitions is crude, and those within an ion's own shell, which colour many such crystals, are missing. If p, d or f levels of Cm form a band edge, spin–orbit coupling mixes them, which can brighten a weak or forbidden transition, though not one that parity forbids, and can shrink the spread between polarisations. r²SCAN misplaces the f levels of Cm, so the transitions from or to them are unreliable.", "Spin–orbit coupling, which is left out, narrows the band gap by an estimated 0.41 eV, and may move the onsets by as much.", "The onsets share the error of HSE06's gap. We have no test on such magnets, and in our tests on four magnetic dioxides of actinides HSE06 missed the measured gap by 0.3 eV on average.", "The remaining notes are on the crystal's structure and ground state.", "Nearly all the compounds of Cm from which the hull is built are copies of like elements' compounds, so a missing competing phase is likelier than usual.", "The gap in r²SCAN is typically 20 to 30% too narrow, by our tests.", "With spin–orbit coupling a gap in r²SCAN is usually too narrow, so it needn't be nearer the real one than the gap without.", "r²SCAN can choose the wrong magnetic order, or give one to a crystal that really has none."], "caution": "The crystal's structure or ground state is in some doubt; see the notes after the results.", "structure": {"cell": {"a": 7.455, "c": 18.244}, "sites": [["Y", "9d", 0.5, 0, 0.5], ["Cm", "3a", 0, 0, 0], ["Zr", "3b", 0, 0, 0.5], ["Zr", "9e", 0.5, 0, 0], ["O", "6c", 0, 0, 0.1288], ["O", "18h", 0.1424, 0.8576, 0.4462], ["O", "18h", 0.1417, 0.8583, 0.6972]], "relaxed_in": "r²SCAN", "starting_structure": "a guess, made by putting other elements into another crystal's structure, with its cell estimated from like compounds, by learned potentials and a fit to DFT's volumes"}, "values": {"refractive_index_at_long_wavelengths": 2.01, "electronic_permittivity": 4.04, "refractive_index_at_589_nm": 2.05, "refractive_index_at_589_nm_by_polarisation": {"across c": 2.04, "along c": 2.05}, "birefringence_at_long_wavelengths": 0.002, "birefringence_at_589_nm": 0.002, "abbe_number": 42, "onset_of_direct_absorption_at_1_per_μm_eV": 4.79, "onset_above_band_gap_eV": 0.84, "onset_of_direct_absorption_at_10_per_μm_eV": 6.35, "direct_absorption_at_589_nm_per_μm": 0, "efficiency_of_an_ideal_solar_cell_0.5_μm_thick_by_direct_absorption_percent": 0.0}, "ground_state": {"method": "r²SCAN", "program": "dft", "energy_above_hull_meV_per_atom": 42, "magnetic_order": "ferromagnetic", "kind_of_order_is_decided_in_this_method": false}, "notes_on_the_results": {"notes": ["Every transition is moved up by 1.39 eV, which makes the least direct gap 4.19 eV, as in HSE06. The band gap in HSE06 is 3.95 eV, and without phonons nothing is absorbed between the two.", "The transition across r²SCAN's least direct gap, at Γ, is weak: its Kane energy 2|p|²/m is 0.12 eV, as a mean over polarisations (0.00 across c and 0.35 along c). The first transition at that point whose mean Kane energy is 1 eV or more lies 1.59 eV higher.", "Direct absorption that is under 1 per μm, but can still matter in a thick piece, begins at the least direct gap of 4.19 eV.", "Some polarisation reaches 1 per μm at 4.74 eV, and at 5.65 eV all of them do, a spread of 0.91 eV. By axis, it is first reached at 4.74 eV across c and 5.65 eV along c. In between, the strongest absorption falls back to 0.85 per μm, at 4.98 eV.", "Up to 11 eV, the mean ε₂, smoothed by 0.1 eV, has peaks of 5.8 at 8.4 eV and 6.7 at 9.5 eV.", "The remaining notes are on the crystal's structure and ground state.", "The magnetic order is undecided, since the lowest states are too close to rank with confidence. The spins lie 7.5 Å or more apart and hardly couple, so they would be paramagnetic at all but the lowest temperatures."]}, "run_times": {"this_property": ["HSE06 single point with band energies (22 atoms, 3×3×3 k-mesh, bands at 4 k-points, spin-polarised): 2.6 min on 16 vCPUs (Intel Xeon).", "r²SCAN single point with independent-particle optics, 2 runs (22 atoms, 128 k-points, spin-polarised): 26 s (1 k-point for the optics, 82 empty bands) and 9.9 min (111 empty bands, k·p interpolation between the k-points) on 16 vCPUs (AMD EPYC).", "Together these used 3.4 vCPU-hours."]}}